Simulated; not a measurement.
{"formula": "MgPtO3", "space_group": "R3c", "property": "large polarons", "method": {"name": "r²SCAN, by Fröhlich's model and Feynman's solution of it, from the band masses, the Born charges and the vibrations at Γ", "program": "dft", "known_error": "In our tests on six simple semiconductors and halides, the electrons' coupling lay within 20% of the value that follows from measurements in five (listed by Devreese, arXiv:cond-mat/0004497) and was half of it in CuCl (whose measured phonon we took from memory), and holes, edges of d or f bands and compounds of Pb, Bi or Po weren't tested."}, "notes": ["Spin–orbit coupling is left out. Where an edge is made of the levels of Pt, other than s levels, it can change that carrier's mass severalfold, and the other values change with the mass.", "Masses are in electron masses, at the polar phonons' energy from each band edge, and α is the Fröhlich coupling. The model leaves out short-range forces, which can trap a carrier whatever its α.", "Here k is in the reciprocal vectors of the cell that is given.", "The remaining notes are on the crystal's structure and ground state.", "In our tests on compounds of Rh, Ir, Pd, Pt or Au with oxygen or a halogen, the gap in r²SCAN was typically 30 to 50% narrower than HSE06's, which may itself be too wide."], "values": {"electron_frohlich_coupling": 0.67, "electron_polaron_binding_meV": 50, "electron_polaron_mass_m_e": 2.0, "hole_frohlich_coupling": 0.729, "hole_polaron_binding_meV": 54, "hole_polaron_mass_m_e": 2.3, "mean_longitudinal_polar_phonon_meV": 73}, "structure": {"cell": {"a": 5.149, "c": 13.722}, "sites": [["Mg", "6a", 0, 0, 0], ["Pt", "6a", 0, 0, 0.2027], ["O", "18b", 0.0348, 0.3631, 0.273]], "relaxed_in": "r²SCAN", "starting_structure": "a calculated one from the Open Quantum Materials Database"}, "ground_state": {"method": "r²SCAN", "program": "dft", "energy_above_hull_meV_per_atom": 21, "magnetic_order": "none"}, "notes_on_the_results": {"notes": ["ε∞ is 8.14 and ε₀ is 11.4, and 1/ε∞ − 1/ε₀, as a mean over directions, is 0.0352. The longitudinal polar modes that screen most lie between 48 and 84 meV.", "Electrons, at the zone-boundary point k = (0, 0.5, 1): the conductivity mass is 1.8, and α uses ⟨√m⟩² = 1.9. Summed over the polar modes, α is 0.67, and with a mean phonon of 73 meV the length √(ħ/2mω) is 5.2 Å. That is only a few atomic spacings, so the model's values are rough. The polaron is bound by 49.6 meV, and its mass is 2.0. With the band's anisotropy, the coupling adds to the polaron's mass, to first order, as α = 0.78 would in a round band. By direction and band, the masses run from about 1.2 to 6.3 or more, so one mass stands for them only roughly.", "Holes, at a point near k = (0.17, 0.41, 1): the conductivity mass is 1.9, and α uses ⟨√m⟩² = 2.3. Summed over the polar modes, α is 0.73, and with a mean phonon of 73 meV the length √(ħ/2mω) is 4.8 Å. That is only a few atomic spacings, so the model's values are rough. The polaron is bound by 54.0 meV, and its mass is 2.3. With the band's anisotropy, the coupling adds to the polaron's mass, to first order, as α = 0.95 would in a round band. By direction and band, the masses run from about 0.83 to 11 or more, so one mass stands for them only roughly. At the zone-boundary point k = (0, 0.5, 1) the valence bands are within 0.02 eV of this edge, which a parabola with that conductivity mass wouldn't be, so the holes' values are rough.", "Each band within 0.12 eV of an edge is calculated out to 0.4 Å⁻¹ from it, and interpolated smoothly between the calculated directions. The conductivity mass is from the carriers' mean squared speed in those bands, by Boltzmann's weights. Their kT is set to two fifths of the phonons' energy, so that a parabolic band's current would be carried at that energy.", "For the coupling and the range of masses, a band is taken as a parabola in each direction, which understates α and the polaron's mass where it flattens further out. Where it doesn't reach the phonons' energy, the parabola is fitted where it comes nearest to that, and is rough. In the coupling, a split-off band counts by its Boltzmann factor at 300 K, or is left out if it's over 0.04 eV away and flat in some direction. A polaron's mass is the conductivity mass times the factor that Feynman's whole solution gives for the ellipsoid that best fits its band."]}, "run_times": {"this_property": ["r²SCAN DFPT Γ-point phonons, permittivity and Born charges with their ground state (10 atoms, 162 k-points, further k-points of its own for the field's response): 2.0 min on 4 vCPUs (Intel Xeon 6975P-C).", "r²SCAN single point with band energies, 3 runs (10 atoms, 108 k-points): from 4 s (bands at 1 k-point) to 19 s (bands at 197 k-points) on 4 vCPUs (AMD EPYC), summing to 34 s.", "r²SCAN single point with band energies (10 atoms, 108 k-points, bands at 197 k-points): 14 s on 4 vCPUs (Intel Xeon).", "Together these used 11 vCPU-minutes."]}}